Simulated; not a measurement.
{"formula": "KLuW2O8", "space_group": "C2/c", "property": "relaxed structure and ground state", "method": {"name": "PBE+D3", "program": "dft", "in_general": "The crystal is relaxed with density functional theory in a plane-wave PAW code, using PBE+D3, with spin. That is PBE, a GGA functional, with the D3(BJ) correction for dispersion forces. DFT starts from a learned potential's guess (PET-MAD or PET-OMat) where that lies near the starting structure, and from the starting structure too where the guess goes far. A few collinear magnetic orders are tried wherever a moment survives, and the relaxation keeps the starting symmetry unless such an order lowers it. All this is at 0 K, for perfectly ordered crystals, without zero-point energy, spin–orbit coupling or a Hubbard U."}, "structure": {"cell": {"a": 10.705, "b": 10.276, "c": 7.521, "beta": 130.97}, "sites": [["K", "4e", 0, 0.2017, 0.25], ["Lu", "4e", 0, 0.7733, 0.25], ["W", "8f", 0.1979, 0.4993, 0.2354], ["O", "8f", 0.0211, 0.3899, 0.9663], ["O", "8f", 0.1264, 0.0864, 0.689], ["O", "8f", 0.1924, 0.4237, 0.4459], ["O", "8f", 0.2186, 0.1572, 0.1196]], "relaxed_in": "PBE+D3", "starting_structure": "a measured one from the Crystallography Open Database", "before_relaxation": {"space_group": "C2/c", "cell": {"a": 10.591, "b": 10.245, "c": 7.5, "beta": 130.73}, "sites": [["K", "4e", 0, 0.201, 0.25], ["Lu", "4e", 0, 0.7718, 0.25], ["W", "8f", 0.1971, 0.4999, 0.2356], ["O", "8f", 0.0233, 0.3894, 0.9686], ["O", "8f", 0.1266, 0.083, 0.6891], ["O", "8f", 0.1901, 0.4232, 0.4421], ["O", "8f", 0.2212, 0.1588, 0.1218]]}}, "values": {"volume_Å3_per_atom": 13.01, "density_g_per_cm3": 7.55, "formation_energy_eV_per_atom": -2.572, "band_gap_eV": 3.56, "least_direct_gap_eV": 3.58, "magnetic_order": "none"}, "measured": ["Measured at an unlisted temperature: a = 10.591 Å, b = 10.245 Å, c = 7.500 Å and β = 130.73° (Wang et al., Crystal Growth & Design, 2005; COD 4505086). The relaxed volume is 1.3% larger. In the measured cell, the relaxed fractional coordinates put every atom within 0.04 Å of its measured place."], "notes_on_the_results": {"notes": ["Relaxed KLuW₂O₈: space group C2/c, 24 atoms in the primitive cell, 13.01 Å³ per atom, 7.55 g/cm³", "Neighbours: K has 12 O at 2.76 to 3.41 Å [2 more O at 3.86 Å]. Lu has 8 O (6 at 2.22 to 2.28 and 2 at 2.75 Å). W has 6 O at 1.80 to 2.28 Å [WO₆ octahedron, uneven bonds, angles 73 to 104°]. O1 has 2 W at 1.98 and 2.10 Å, 1 Lu at 2.24 Å and 1 K at 3.00 Å. O2 has 1 W at 1.80 Å, 1 Lu at 2.22 Å and 2 K at 2.88 and 3.41 Å. O3 has 2 W at 1.80 and 2.28 Å (134° apart) and 2 K at 2.76 and 2.80 Å. O4 has 1 W at 1.83 Å, 2 Lu at 2.28 and 2.75 Å and 1 K at 3.11 Å. The shortest W–W distance is 3.29 Å, Lu–W 3.57 Å, K–W 3.65 Å and K–Lu 3.77 Å.", "Formation energy: −2.572 eV per atom, from bcc K (space group Im-3m), hcp Lu (space group P6_3/mmc), bcc W (space group Im-3m) and O₂ molecules.", "Magnetism: no moments survive from a start with parallel spins.", "Band gap (PBE+D3): 3.56 eV, indirect, from a point near k = (0.22, 0.44, −0.16) to a point near k = (0, 0.36, 0). At their nearest, the two edges' k-points lie 0.15 Å⁻¹ apart. The least direct gap is 3.58 eV, at a point near k = (0, 0.44, 0). Here k is in the reciprocal axes of the conventional cell."]}, "run_times": {"this_calculation": ["PBE+D3 single point, 2 runs (24 atoms): 11 s (3×3×3 k-mesh, spin-polarised) and 17 s (5×5×5 k-mesh) on 4 vCPUs (AMD EPYC).", "PBE+D3 relaxation (24 atoms, 3×3×3 k-mesh, 8 steps): 15 s on 4 vCPUs (AMD EPYC).", "PBE+D3 single point with band energies (24 atoms, 3×3×3 k-mesh, bands at 77 k-points): 8 s on 16 vCPUs (AMD EPYC).", "PBE+D3 single point with band energies (24 atoms, 3×3×3 k-mesh, bands at 31 k-points): 13 s on 4 vCPUs (AMD EPYC).", "s-dftd3, D3 dispersion energies at several volumes (24 atoms): 2 s on 4 vCPUs (AMD EPYC).", "Together these used 6.0 vCPU-minutes."]}}